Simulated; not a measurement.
{"formula": "Cs6PbF8", "space_group": "R-3", "property": "refractive index and optical absorption", "method": {"name": "r²SCAN with spin–orbit coupling, by independent particles, with the shift that would give HSE06's gap without the coupling, and without excitons, local fields or phonons", "program": "dft", "known_error": "In our tests it missed 15 measured gaps of compounds of Tl, Pb or Bi by 0.4 eV on average, mostly too low, and eight refractive indices were 4% too high."}, "notes": ["Each transition is smeared by 0.1 eV, which limits how well an onset is placed.", "In our tests on five halides of Tl or Pb, HSE06's gap with the coupling was 0.4 to 1.0 eV narrower than the measured one.", "The remaining notes are on the crystal's structure and ground state.", "Without spin–orbit coupling, the gap in r²SCAN of a halide of Tl or Pb is typically about 10% too narrow.", "With spin–orbit coupling a gap in r²SCAN is usually too narrow, so it needn't be nearer the real one than the gap without."], "values": {"refractive_index_at_long_wavelengths": 1.59, "electronic_permittivity": 2.53, "refractive_index_at_589_nm": 1.61, "birefringence_at_long_wavelengths": 0.003, "birefringence_at_589_nm": 0.003, "abbe_number": 47, "onset_of_direct_absorption_at_1_per_μm_eV": 5.7, "onset_above_band_gap_eV": 0.03, "onset_of_direct_absorption_at_10_per_μm_eV": 5.7, "direct_absorption_at_589_nm_per_μm": 0, "efficiency_of_an_ideal_solar_cell_0.5_μm_thick_by_direct_absorption_percent": 0.0}, "structure": {"cell": {"a": 8.543, "c": 17.913}, "sites": [["Cs", "18f", 0.0207, 0.4117, 0.9129], ["Pb", "3a", 0, 0, 0], ["F", "6c", 0, 0, 0.3388], ["F", "18f", 0.0102, 0.2422, 0.0789]], "relaxed_in": "r²SCAN", "starting_structure": "a calculated one from the Alexandria database"}, "ground_state": {"method": "r²SCAN", "program": "dft", "energy_above_hull_meV_per_atom": 36, "magnetic_order": "none"}, "notes_on_the_results": {"notes": ["Every transition is moved up by 0.85 eV, which without the coupling would make the least direct gap 6.21 eV, as in HSE06. The coupling narrows r²SCAN's least direct gap by 0.52 eV, to 4.85 eV, which the shift makes 5.70 eV. It narrows r²SCAN's band gap by 0.46 eV, and the same change turns the 6.14 eV in HSE06 into 5.67 eV.", "Up to 13 eV, the mean ε₂, smoothed by 0.1 eV, has peaks of 1.2 at 6.9 eV, 2.0 at 7.6 eV, 1.9 at 8.9 eV and 1.5 at 10.2 eV.", "Without the coupling, by the same functional and shift, absorption would reach 1 per μm at 6.21 eV, which is 0.07 eV above its band gap of 6.14 eV; the index at 589 nm would be 1.60; the Abbe number would be 52.0; a film's efficiency would be 0.0%."]}, "run_times": {"this_property": ["HSE06 single point with band energies (15 atoms, 3×3×3 k-mesh, bands at 5 k-points): 22 s on 16 vCPUs (AMD EPYC).", "r²SCAN+SOC single point with band energies (15 atoms, 3×3×3 k-mesh, with a search for the band edges over many further k-points): 5 s on 16 vCPUs (AMD EPYC).", "r²SCAN+SOC single point with independent-particle optics (15 atoms, 50 k-points, 1,350-point k-mesh for the optics, 262 bands): 6.1 min on 16 vCPUs (AMD EPYC).", "r²SCAN single point with independent-particle optics (15 atoms, 50 k-points, 1,350-point k-mesh for the optics, 131 bands): 37 s on 16 vCPUs (AMD EPYC).", "r²SCAN single point with independent-particle optics (15 atoms, 50 k-points, 131 bands, k·p interpolation between the k-points): 87 s on 4 vCPUs (Intel Xeon).", "Together these used 2.0 vCPU-hours."]}}